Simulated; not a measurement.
{"subject": "anatase TiO₂ with Sn on 6.25% of the Ti sites (1.8×10²¹ cm⁻³)", "series": ["Dopants on 6.25% of the Ti sites of anatase TiO₂ (1.8×10²¹ cm⁻³)", "Sn on Ti in anatase TiO₂"], "host": {"name": "anatase TiO₂", "space_group": "I4_1/amd", "conventional_vectors_ang": {"a": [3.778, 0.0, 0.0], "b": [0.0, 3.778, 0.0], "c": [0.0, 0.0, 9.58]}, "about": "Its lattice was relaxed beforehand in our DFT code, with r²SCAN.", "conduction_edge_at": "Γ", "valence_edge_at": "0.86 of the way from Γ to X"}, "cell": {"about": "One neutral dopant in a periodic cell with the undoped lattice, so the dopants form an ordered array, all of them substitutional, with no pairs, clusters or compensating defects. It doesn't show whether so much can be dissolved, or how much of it would be active in a real sample. In particular, one neutral dopant can't form a negative DX centre by taking another's electron.", "formula": "Ti15O32Sn", "nearest_dopants_apart_ang": 7.6, "vectors_ang": [[-7.555, 0.0, 0.0], [0.0, -7.555, 0.0], [-3.778, -3.778, 9.58]]}, "structure": {"method": "r²SCAN in VASP 6.6.1 (our patched build), on a k-mesh of 4×4×4, shifted off Γ, with our own optimiser. PBEsol first relaxed 6 starts with no symmetry in a cell of 96 atoms: the dopant on its site, with its neighbours moved out or in, with a bond broken in either of two ways, and shaken. r²SCAN then relaxed the lowest few there, each with the symmetry that it nearly had, and the best once more with no symmetry and a bond stretched. The lowest, and up to three others that might be lower at this concentration, were then relaxed in this cell. A form with less symmetry is taken only if it's lower by about 0.03 eV. In r²SCAN, a dopant whose valence differs from the replaced atom's began with a moment, and unless one is given lost it, or was lower without it. A hybrid's own relaxation, which wasn't run, might trap a carrier that this leaves free.", "site": "Ti site, beside 6 O", "point_group": "-42m", "keeps_the_site's_symmetry": true, "dopant's_move_ang": 0.0, "bonds_ang": ["O 2.002", "O 2.002", "O 2.002", "O 2.002", "O 2.064", "O 2.064"], "the_replaced_atom's_bonds_ang": ["O 1.932", "O 1.932", "O 1.932", "O 1.932", "O 1.988", "O 1.988"], "atoms_near_the_dopant_ang": ["Sn 0.000 0.000 0.000", "O 0.000 -1.948 -0.461", "O 1.948 0.000 0.461", "O 0.000 1.948 -0.461", "O -1.948 0.000 0.461", "O 0.000 0.000 -2.063", "O 0.000 0.000 2.064", "Ti 1.915 0.000 2.458", "Ti 0.000 -1.915 -2.458", "Ti -1.915 0.000 2.458", "Ti 0.000 1.915 -2.458", "Ti 3.777 0.000 -0.005"]}, "lattice_strain": {"method": "r²SCAN in VASP 6.6.1 (our patched build): the doped cell's stress, less the undoped cell's and corrected for the plane waves' cutoff and the forces left on its atoms, over the host's stiffness. This is the strain that would free the cell, to first order, averaged over the dopant's orientations. It includes the free carriers' own effect. The bands below are at the undoped lattice, and the gap's further change is the undoped host's under this strain, in r²SCAN.", "known_error": "Against measured lattices, for 17 dopants in Si, Ge, diamond, GaAs, GaSb and two oxides, the median error in the strain over the dopants' density was 0.25 Å³, or 9%, with every sign right, which passed our check. In those oxides, Nb's in SrTiO₃ was 1% too large, and Sn's in In₂O₃ 37% too small. It has no layered host.", "mean_linear_strain_percent": 0.458, "by_axis_percent": {"across c": 0.243, "along c": 0.887}, "linear_strain_over_the_dopants'_density_ang3": 2.5, "gap's_further_change_eV": 0.009}, "bands": {"method": "Each method is a self-consistent run in VASP 6.6.1 (our patched build) on the structure above, with a Gaussian smearing of 0.08 eV and no spin–orbit coupling. Our own script unfolds its orbitals by projecting them on the host's Bloch states. A doped cell's band edge is where most of the weight of the host's edge state has gone, so the dopant's own states may lie in the gap beyond it. Where the dopant splits degenerate states, an edge or valley is the mean of those that fold onto one k-point of the cell. Changes are from the same cell with no dopant, and an edge's own shift is against the mean potential at the cores of the host's atoms beyond the dopant's neighbours. A share on an atom is that of the weight within all the atoms' spheres. Carriers count as free where over half of their orbital (or 35%, if that gives a whole number of them) lies on the host's few states nearest the edge, or nearly all on its nearest dozen, and the edge itself holds some. Two filled orbitals that share one such state evenly count as one. The plane waves reach 430 eV, with the PAW files O_GW, Sn_d and Ti_sv. The array folds host states near the conduction edge onto each other, and the dopant's self-consistent potential mixes them. The scattering potential is the root-mean-square matrix element between those that first become nearly level, about 0.12 eV from the edge and 0.66 Å⁻¹ apart, times the cell's volume. Where a second band is nearly level at the same wavevector, the mean includes the element with it too, which may be zero by symmetry. In the Born approximation the rate of scattering between them goes as its square. It isn't a mobility, and says nothing of scattering between other states. It's left out where the dopant mixes them strongly with further levels.", "known_error": "For 11 isovalent dopants in tetrahedral hosts and In₂O₃, HSE06's change of gap, with the lattice free, always had the measured sign, and a median error of 0.02 eV, or 18% (15 to 34% in the meta-GGAs). It missed our check on the differences between one host's dopants. In our tests on F in ZnO and Al in Si, a cutoff of 620 eV with finer grids moved the meta-GGAs' change of gap, Fermi level and mass by at most 1%. For Al in 54 atoms of Si, a finer k-mesh moved HSE06's by 3%, 1% and under 1%. The array's shape matters. For 147 dopants in two shapes of cell, scaled to one concentration, r²SCAN's change of gap differed by a median of 0.012 eV (28% of it), and for one in ten by over 0.04 eV, or more than its own size.", "HSE06, a screened hybrid": {"k_mesh": "3×3×3, through Γ", "spin": "It was run without spin.", "outcome": "It gives no free carriers.", "undoped_gap_eV": 3.605, "gap_change_eV": 0.095, "conduction_edge": {"shift_eV": 0.065, "weight_kept_percent": 85, "on_the_dopant_percent": 0.1}, "valence_edge": {"shift_eV": -0.03, "weight_kept_percent": 99, "on_the_dopant_percent": 0.1}, "gap_between_the_cell's_filled_and_empty_bands_at_the_k_points_run_eV": 3.69, "conduction_band_at_the_level_that_one_electron_for_each_dopant_would_reach": {"slope_over_the_undoped_band's": 1.01, "at_each_pair_of_k_points": [0.99, 1.0, 1.02, 1.02], "with_only_the_seven_nearest_put_down_to_the_array": 1.0, "with_the_array's_own_slowing": 0.92, "weight_kept_percent": 87, "on_the_dopant_percent": 0.0, "on_the_replaced_atom_when_undoped_percent": 6.0}, "scattering_potential_for_electrons_eV_ang3": 61.0}, "r²SCAN, a meta-GGA": {"k_mesh": "6×6×6, shifted off Γ", "spin": "It was run without spin.", "outcome": "It gives no free carriers.", "undoped_gap_eV": 2.548, "gap_change_eV": 0.078, "conduction_edge": {"shift_eV": 0.058, "weight_kept_percent": 84, "on_the_dopant_percent": 0.1}, "valence_edge": {"shift_eV": -0.021, "weight_kept_percent": 99, "on_the_dopant_percent": 0.1}, "gap_between_the_cell's_filled_and_empty_bands_at_the_k_points_run_eV": 2.618, "conduction_band_at_the_level_that_one_electron_for_each_dopant_would_reach": {"slope_over_the_undoped_band's": 1.02, "at_each_pair_of_k_points": [1.01, 1.01, 1.02, 1.02], "with_only_the_seven_nearest_put_down_to_the_array": 1.01, "with_the_array's_own_slowing": 0.92, "weight_kept_percent": 86, "on_the_dopant_percent": 0.0, "on_the_replaced_atom_when_undoped_percent": 6.0}, "scattering_potential_for_electrons_eV_ang3": 55.0}, "TASK, a meta-GGA made for band gaps": {"k_mesh": "6×6×6, shifted off Γ", "spin": "It was run without spin.", "outcome": "It gives no free carriers.", "undoped_gap_eV": 2.994, "gap_change_eV": 0.081, "conduction_edge": {"shift_eV": 0.067, "weight_kept_percent": 84, "on_the_dopant_percent": 0.0}, "valence_edge": {"shift_eV": -0.014, "weight_kept_percent": 99, "on_the_dopant_percent": 0.1}, "gap_between_the_cell's_filled_and_empty_bands_at_the_k_points_run_eV": 3.064, "conduction_band_at_the_level_that_one_electron_for_each_dopant_would_reach": {"slope_over_the_undoped_band's": 1.02, "at_each_pair_of_k_points": [1.0, 1.02, 1.03, 1.02], "with_only_the_seven_nearest_put_down_to_the_array": 1.01, "with_the_array's_own_slowing": 0.92, "weight_kept_percent": 86, "on_the_dopant_percent": 0.0, "on_the_replaced_atom_when_undoped_percent": 6.0}, "scattering_potential_for_electrons_eV_ang3": 53.0}, "LAK, a meta-GGA made for gaps and bonding": {"k_mesh": "6×6×6, shifted off Γ", "spin": "It was run without spin.", "outcome": "It gives no free carriers.", "undoped_gap_eV": 2.74, "gap_change_eV": 0.081, "conduction_edge": {"shift_eV": 0.06, "weight_kept_percent": 84, "on_the_dopant_percent": 0.1}, "valence_edge": {"shift_eV": -0.021, "weight_kept_percent": 99, "on_the_dopant_percent": 0.1}, "gap_between_the_cell's_filled_and_empty_bands_at_the_k_points_run_eV": 2.811, "conduction_band_at_the_level_that_one_electron_for_each_dopant_would_reach": {"slope_over_the_undoped_band's": 1.02, "at_each_pair_of_k_points": [1.01, 1.01, 1.02, 1.02], "with_only_the_seven_nearest_put_down_to_the_array": 1.01, "with_the_array's_own_slowing": 0.92, "weight_kept_percent": 86, "on_the_dopant_percent": 0.0, "on_the_replaced_atom_when_undoped_percent": 6.0}, "scattering_potential_for_electrons_eV_ang3": 54.0}, "agreement": "The methods agree on the number of free carriers. At the undoped lattice the gap widens in HSE06, r²SCAN, TASK and LAK."}, "run_times": ["PBEsol relaxation of a doped cell in VASP, 6 runs (96 atoms): 848 to 2,298 s each on 8 vCPUs (AMD EPYC, Intel Xeon).", "r²SCAN relaxation of a doped cell in VASP, 2 runs (96 atoms): 1,102 to 3,754 s each on 32 vCPUs (AMD EPYC, Intel Xeon).", "r²SCAN relaxation of a doped cell in VASP (48 atoms): 1,170 s on 16 vCPUs (Intel Xeon).", "r²SCAN stress of the doped cell in VASP (48 atoms): 1,627 s on 16 vCPUs (Intel Xeon).", "r²SCAN stress of the undoped cell in VASP (48 atoms): 1,347 s on 16 vCPUs (AMD EPYC).", "r²SCAN bands of the doped cell in VASP (48 atoms): 590 s on 32 vCPUs (AMD EPYC).", "r²SCAN bands of the undoped cell in VASP (48 atoms): 564 s on 32 vCPUs (AMD EPYC).", "TASK bands of the doped cell in VASP (48 atoms): 934 s on 32 vCPUs (Intel Xeon).", "TASK bands of the undoped cell in VASP (48 atoms): 972 s on 32 vCPUs (AMD EPYC).", "LAK bands of the doped cell in VASP (48 atoms): 603 s on 32 vCPUs (AMD EPYC).", "LAK bands of the undoped cell in VASP (48 atoms): 686 s on 32 vCPUs (AMD EPYC).", "HSE06 bands of the doped cell in VASP (48 atoms): 5,800 s on 32 vCPUs (AMD EPYC).", "HSE06 bands of the undoped cell in VASP (48 atoms): 7,617 s on 32 vCPUs (AMD EPYC)."]}